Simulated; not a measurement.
{"formula": "Ga4SnO7", "space_group": "Pmn2_1", "property": "point defect", "of": {"defect": "Ga on Sn's site"}, "method": {"name": "r²SCAN supercell at one k-point, searched from several starting structures in PBEsol, corrected for its size, and set against HSE06's band edges", "program": "VASP 6.6.1, with our DFT code for the band edges and the permittivity, and pydefect 0.10.1 for the correction"}, "notes": ["Charges from +1 to −1 were calculated, in a supercell of 96 atoms whose images lie 10.7 Å apart. There, at one mean-value k-point, away from Γ, VASP relaxed nine defect structures with PBEsol, and then, with r²SCAN, the best at each charge that the defect held. A relaxation stops, often at its first step in the second functional, once it is predicted to gain under 4 meV more in the first or 8 meV in the second, and that gain is counted. One that runs out of steps may have up to 50 meV left. The size correction (after Kumagai and Oba) uses a static permittivity of 6.7 to 10.3 by axis.", "The remaining notes are on the crystal's structure and ground state.", "The gap in r²SCAN is typically 20 to 30% too narrow, by our tests."], "caution": "Some of these results are doubtful; see the notes after them.", "structure": {"cell": {"a": 12.953, "b": 5.329, "c": 5.065}, "sites": [["Ga", "4b", 0.1195, 0.1704, 0], ["Ga", "4b", 0.2441, 0.681, 0.0185], ["Sn", "2a", 0, 0.6689, 0.3467], ["O", "2a", 0, 0.329, 0.1061], ["O", "4b", 0.1188, 0.8344, 0.0965], ["O", "4b", 0.1425, 0.1784, 0.651], ["O", "4b", 0.2253, 0.3591, 0.1608]], "relaxed_in": "r²SCAN", "starting_structure": "a calculated one from the Alexandria database"}, "values": {"host_band_gap_eV": 3.9, "stable_charges": [1, 0, -1], "transition_levels": [{"charges": "+1/0", "above_valence_band_eV": 2.12, "below_conduction_band_eV": 1.78}, {"charges": "0/-1", "above_valence_band_eV": 2.51, "below_conduction_band_eV": 1.39}], "formation_energy_with_fermi_level_at_valence_band_top_eV": {"+1": -0.33, "0": 1.79, "-1": 4.3}, "formation_energy_with_fermi_level_in_mid_gap_eV": 1.62, "growth_for_these_energies": {"favours_the_defect": "most", "chemical_potentials_from_elements_at_0_K_eV": {"Ga": -1.01, "Sn": 0.0}, "in_equilibrium_with": ["the phases into which the crystal would decompose, in its place", "elemental Sn", "solid Ga₂O₃ from the Materials Project", "solid SnO₂ from the Materials Project"]}, "unpaired_electrons": {"+1": 0, "0": 1, "-1": 0}, "capture_of_a_carrier": {"charge_before": -1, "captures": "hole", "zero_phonon_line_eV": 2.51, "relaxation_energy_eV": 1.27, "mean_phonon_energy_meV": 44, "huang_rhys_factor": 28.5, "classical_barrier_to_nonradiative_capture_eV": 0.3, "emission_peak_if_radiative_eV": 1.24, "emission_width_at_300_K_eV": 0.67}}, "ground_state": {"method": "r²SCAN", "program": "our DFT code", "energy_above_hull_meV_per_atom": 95, "magnetic_order": "none"}, "notes_on_the_results": {"notes": ["Aligned by the mean electrostatic potential, HSE06's valence-band top lies 0.45 eV below r²SCAN's, and its conduction-band bottom 0.35 eV above r²SCAN's, whose gap is 3.09 eV with the supercell's settings. These values leave out spin–orbit coupling, which hardly changes the ground state's gap. Unless it is said below, a deep level stays put while those edges move, so its depth changes by that edge's shift.", "At a charge of −1, it has 3 O at 2.18 Å, where Sn had 3 O at 2.18 Å. At a charge of 0, with one unpaired electron and 59% of the atoms' spin on one Ga, it has 3 O at 1.94 Å, where Sn had 3 O at 2.18 Å, and lies 0.5 Å off the site. At a charge of +1, it has 3 O at 1.86 Å, where Sn had 3 O at 2.18 Å, and lies 2.3 Å off the site.", "These energies put the crystal 95 meV per atom above its competing phases of other formulas, so it is taken as level with them, which narrows the chemical potentials' range or fixes them.", "At a charge of −1 the defect can capture a hole from the valence-band top, which frees 2.51 eV. The atoms then move, by 4.0 amu^½ Å in mass-weighted distance, and give 1.27 eV to phonons, so the emission peaks at 1.24 eV. Of that relaxation, 0.28 eV is the correction for the cell's size, mostly for the ions' polarisation beyond it. The motion and its forces are only those within the cell. By the forces that set off that motion, the phonons' mean energy is 44 meV, and so the Huang–Rhys factor is 29. That makes the band 0.56 eV wide at half its height in the cold, and 0.67 eV at 300 K. The two states' parabolas cross 0.30 eV up, which is the classical barrier to capture without light. Any error in HSE06's gap passes into these energies. Stiff modes rule the phonons' mean energy, so the Huang–Rhys factor is a lower bound. The hole is taken from its band's edge, though by this method it first traps itself in this crystal, by 0.60 eV, which would lower the zero-phonon line by as much. In our tests in GaN, this method's emission peaks were 0.15 to 0.9 eV too low.", "O₂ is taken as no richer than at 1000 K and 1 bar, and all else is at 0 K. With the Fermi level less than 0.33 eV above the valence-band top its energy is below zero, so it would form until it had pushed the Fermi level back. No growth is in equilibrium with so unstable a crystal. Its own atoms' chemical potentials are on average 0.10 eV higher than those that are used, and one element's may be many times that, which would shift the formation energies, but not the levels.", "At a charge of +1 it has moved so far that it is really an interstitial beside a vacancy. Only the nearest neighbours are listed, so longer bonds may be left out. HSE06 often makes so wide a gap too narrow, by a few tenths of an eV or, in the widest, by over 2 eV, so levels may lie further from one edge or both than is given, and one just inside the true gap may be missed. The edges' error also passes into the formation energies of charged states, and of those with a shallow or localised carrier."], "on_the_method": {"known_error": "This sort of defect wasn't checked systematically, but donors' levels deeper than 0.1 eV were 0.4 eV from measured ones on average, and anion vacancies' 0.6 eV; formation energies were 0.5 eV off for Schottky and Frenkel pairs, nearly all in halides, and a like calculation of neutral oxygen vacancies was 0.8 eV off."}}, "run_times": {"this_property": ["Our DFT code, r²SCAN single point (24 atoms, 36 k-points): 19 s on 4 vCPUs (AMD EPYC).", "Our DFT code, HSE06 single point with band energies (24 atoms, 18 k-points, bands at 1 k-point): 94 s on 16 vCPUs (AMD EPYC).", "Our DFT code, r²SCAN single point with band energies (24 atoms, 64 k-points, bands at 4 k-points): 26 s on 4 vCPUs (AMD EPYC).", "Our DFT code, r²SCAN DFPT Γ-point phonons, permittivity and Born charges with their ground state (24 atoms, 36 k-points, further k-points of its own for the field's response): 2.2 min on 16 vCPUs (AMD EPYC).", "pydefect, finite-size charge corrections, 9 runs: 2 to 3 s each on 4 vCPUs, summing to 20 s.", "Its runs, timed or not, include those on the perfect crystal, and any on an element, but not those behind its hull of competing phases."]}}